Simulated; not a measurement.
{"fragment": "AlCl4", "formula": "AlCl4", "face": "γ-TiAl(110)", "about": "Part of a network of reactions for the thermal atomic layer deposition of TiAl on itself. The slab was cut from the crystal at rev-vdW-DF2's lattice (a = 2.808, c = 4.064 Å), and is 8.4 Å thick, with its lowest 57% of atoms held and Al outermost. Its indices are those of the usual four-atom cell, whose a is √2 times that one. In rev-vdW-DF2 it had the lowest surface energy, by only 1 to 3%, of 8 endings of 5 low-index faces that aren't polar, each in its smallest cell, at chemical potentials midway between those of the film's equilibria with its two neighbouring solids. In rev-vdW-DF2's tests of this slab with Cl, CO and an adatom, a finer k-mesh than the energies' moved an energy of adsorption by up to 0.02 eV (1.3%), a wider cell (where the site was the same) by 0.02 eV (1.4%), and more held layers by 0.09 eV (6.0%), where the percentages are of those energies' mean size. The film is taken to be this form of the crystal, though it may grow in another, or be amorphous. The clean slab has no moment in rev-vdW-DF2, but r²SCAN+rVV10 has a magnetic state that is 5 meV an atom lower, which isn't used.", "method": "Plane-wave PAW DFT. rev-vdW-DF2 made the structures and vibrations, from starts that learned potentials proposed, and r²SCAN+rVV10, optB88-vdW and RPBE are single points on those structures. optB88-vdW is close kin to rev-vdW-DF2, so their agreement shows little, and RPBE has no dispersion, so it binds large fragments too weakly. A star marks what is adsorbed. Each fragment is alone in its cell on a clean face, where a film that grows is crowded and rough. Energies are electronic, with no zero-point energy unless they say so. The slab is Al48Ti36, with its lowest 48 atoms held, in a cell of 1.37 nm² by 27.5 Å, with a dipole correction. Its k-mesh is 2×2 shifted for structures and 3×3 for energies, which are extrapolated from a Gaussian smearing of 0.2 eV. Each energy had a search for lower electronic states. rev-vdW-DF2's also tested for a magnet, and the other methods have spin only where it found one. Free molecules and solids were relaxed in rev-vdW-DF2 too, in cells and meshes of their own, and each method has one cutoff for them and the slab. Atoms count as bonded within 1.22 times the sum of their covalent radii plus 0.1 Å, and hollows of different stacking aren't told apart. Wavenumbers are with the slab held still, so by the reduced mass the stretch of a bond to one of its atoms is too low, by up to about half where that atom is much the lighter.", "search": "The learned potential PET-MAD relaxed 112 starts, which were made by docking it at random sites. It then tried 96 changes to the lowest. Another learned potential relaxed 144 more starts. DFT relaxed 5 of the proposed structures.", "known_errors": ["Against 9 binding energies of H, O and small molecules on Ru, Rh and Ir, derived from measurements, the mean absolute error was 0.33 eV (29% of the mean size) in rev-vdW-DF2, 0.49 (43%) in r²SCAN+rVV10, 0.33 (29%) in optB88-vdW and 0.29 (25%) in RPBE. In rev-vdW-DF2, all of them were too strong. RPBE's error is mostly that of NH₃ and two alkanes, which it binds too weakly or not at all. In rev-vdW-DF2, 7 differences between them of over 0.2 eV (0.61 on average) were 25% off, and 100% had the right sign. So rev-vdW-DF2 missed our pass mark (0.2 eV and 25%, with differences under 50% off and 85% right in sign). Trends between faces are barely tested. No measured case had a halogen, a precursor or a large ligand, or was on Mo or a compound.", "In all 26 whole reactions that were checked against tabulated enthalpies (of metal halides, carbonyls and RuO₄), all four methods put the way from the gaseous precursor to the film too far uphill, by a mean 1.6 to 1.9 eV a molecule (47% to 57% of the mean size). Their spread doesn't show this error, and how it's shared among the steps is unknown.", "A random 75 early fragments were searched again, about three times as hard and from another seed. In rev-vdW-DF2 that found a state over 0.1 eV lower (3% of a mean formation energy) in 6 of them, by at most 0.8 eV. The larger ones among them had had about 50 to 65 starts on PET-MAD, where later ones have 112."], "first_starts_that_became_something_else_on_PET-MAD": {"AlCl3* + Cl*": 56}, "formation_energy_eV": {"reaction": "Al(solid) + 4 HCl(g) → AlCl4* + 2 H2(g)", "rev-vdW-DF2": -6.08, "r²SCAN+rVV10": -6.35, "optB88-vdW": -6.42, "RPBE": -4.78, "range": "1.64 eV, 28% of their mean size (0.34 eV without RPBE)", "signs": "agree"}, "in_rev-vdW-DF2": {"bonded": "Al to 4 Al and 1 Ti; Cl to 1 Al (×4)", "bonds_to_the_slab_Å": {"Al1–Ti(s)": [2.79], "Al1–Al(s)": [2.9, 2.9, 2.9, 2.9], "Cl2–Al(s)": [2.35], "Cl3–Al(s)": [2.35], "Cl4–Al(s)": [2.35], "Cl5–Al(s)": [2.35]}, "own_bonds_Å": {"Al1–Cl2": 2.43, "Al1–Cl3": 2.43, "Al1–Cl4": 2.43, "Al1–Cl5": 2.44}, "bader_charge_e": -2.06, "bader_charges_e": {"Al1": 1.36, "Cl2": -0.86, "Cl3": -0.86, "Cl4": -0.86, "Cl5": -0.86}, "work_function_eV": {"clean": 4.29, "with_it": 4.87}, "d_band_centre_of_the_bonded_atoms_when_clean_eV": 1.13, "largest_move_of_a_slab_atom_Å": 0.16, "poses_and_their_eV_above_it_on_the_structures_mesh": [["Al to 4 Al and 1 Ti; Cl to 1 Al (×4)", 0.0], ["Cl to 1 Al (×2)", 0.25], ["Cl to 1 Al (×3)", 0.26], ["Cl to 1 Al (×2)", 0.26]], "structure_Å": "Al1 0.00 0.00 1.60; Cl2 1.64 1.59 2.45; Cl3 -1.63 1.59 2.46; Cl4 1.63 -1.59 2.46; Cl5 -1.64 -1.59 2.45; Ti(s) 0.00 0.00 -1.19; Al(s) 2.06 -1.45 0.15; Al(s) -2.06 -1.44 0.15; Al(s) 2.06 1.44 0.15; Al(s) -2.06 1.45 0.15"}, "run_times": ["a search for a fragment's poses with the learned potential PET-MAD (89 atoms): 941 s on 16 vCPUs (Intel Xeon).", "relaxations with a learned potential, and not DFT (89 atoms): 16 s on one shared H100.", "rev-vdW-DF2 relaxation of a slab, 6 runs (84 to 89 atoms): 24 to 130 s each on 16 vCPUs (AMD EPYC, Intel Xeon).", "rev-vdW-DF2 single point on a slab, with a search for lower electronic states, 3 runs (84 to 89 atoms): 22 to 1,164 s each on 16 vCPUs (AMD EPYC, Intel Xeon).", "r²SCAN+rVV10 single point on a slab, with a search for lower electronic states, 2 runs (84 to 89 atoms): 115 to 122 s each on 16 vCPUs (AMD EPYC).", "optB88-vdW single point on a slab, with a search for lower electronic states, 2 runs (84 to 89 atoms): 37 to 46 s each on 16 vCPUs (AMD EPYC).", "RPBE single point on a slab, with a search for lower electronic states, 2 runs (84 to 89 atoms): 27 to 96 s each on 16 vCPUs (AMD EPYC, Intel Xeon).", "rev-vdW-DF2 force constants of an adsorbate by finite differences in the DFT code (89 atoms): 364 s on 16 vCPUs (AMD EPYC)."]}